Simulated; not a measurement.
{"formula": "C32H32N2", "space_group": "P-1", "property": "orbital make-up of the electronic states", "method": {"name": "r²SCAN+rVV10, with Löwdin's projections of the states", "program": "our DFT code", "known_error": "In our tests on 61 crystals, our DFT code and VASP agreed within 0.05 eV on a centre and 1 point on a share nine times in ten, but another choice of orbitals often changes a share by 10 to 60% of itself, and typically moves a centre by 0.1 eV, or by 0.3 for an early metal's d and 0.7 for a metal's p."}, "notes": ["Our DFT code projects the states on free atoms' orbitals, made orthogonal by Löwdin's method, and our own script averages over energy, so counts and shares are approximate.", "A shell's centre is the mean energy of the middle 80% of its filled states, over all its element's atoms, and its marks are the means around their 10% and 90% points. Its count includes its share of the bonds, so a formally empty shell has one too.", "Energies are from the valence-band top, and states are counted down to −12 eV. A shell may have gaps between its marks, so its centre is a mean and needn't be a level. Weight in a distant band can pull a mark far out, and the centre too.", "The shares of the highest filled and the lowest empty state are means over any states that are degenerate with them. Those within 0.3 eV can differ, since a flatter band nearby can outweigh that state.", "The rest of the states lies in shells that aren't named, such as most elements' outer s, or in no orbital, as between the atoms.", "The remaining notes are on the crystal's structure and ground state.", "In a crystal of molecules, the gap in r²SCAN+rVV10 was typically 35 to 45% narrower than by G₀W₀ in our tests."], "caution": "Some of these results are doubtful; see the notes after them.", "values": {"filled_shells": {"C 2p": {"electrons_per_atom": 2.8, "centre_eV": -5.83, "lower_mark_eV": -10.0, "upper_mark_eV": -2.3}, "H 1s": {"electrons_per_atom": 0.7, "centre_eV": -6.53, "lower_mark_eV": -10.4, "upper_mark_eV": -3.8}, "N 2p": {"electrons_per_atom": 3.2, "centre_eV": -5.43, "lower_mark_eV": -9.9, "upper_mark_eV": -0.6}}, "shares_within_0.3_eV_of_the_valence_band_top_percent": {"C 2p": 61, "N 2p": 32, "H 1s": 5, "the rest": 2}, "shares_within_0.3_eV_of_the_conduction_band_bottom_percent": {"C 2p": 84, "H 1s": 5, "N 2p": 2, "the rest": 9}, "shares_of_the_highest_filled_state_percent": {"C 2p": 61, "N 2p": 32, "H 1s": 5, "the rest": 2}, "shares_of_the_lowest_empty_state_percent": {"C 2p": 85, "H 1s": 6, "the rest": 9}}, "structure": {"cell": {"a": 7.4, "b": 7.365, "c": 11.28, "alpha": 89.38, "beta": 101.69, "gamma": 112.68}, "sites": [["C", "2i", 0.0048, 0.0777, 0.0425], ["C", "2i", 0.0168, 0.3761, 0.2076], ["C", "2i", 0.1146, 0.3837, 0.7385], ["C", "2i", 0.1352, 0.6907, 0.8994], ["C", "2i", 0.1389, 0.8383, 0.9763], ["C", "2i", 0.1577, 0.1517, 0.1469], ["C", "2i", 0.1639, 0.2963, 0.2268], ["C", "2i", 0.1696, 0.5717, 0.4025], ["C", "2i", 0.2463, 0.002, 0.6183], ["C", "2i", 0.2923, 0.6046, 0.9277], ["C", "2i", 0.2844, 0.0784, 0.5083], ["C", "2i", 0.3176, 0.5206, 0.8122], ["C", "2i", 0.3756, 0.7159, 0.392], ["C", "2i", 0.3963, 0.069, 0.7232], ["C", "2i", 0.4155, 0.7902, 0.2822], ["C", "2i", 0.4723, 0.219, 0.5037], ["H", "2i", 0.0487, 0.2546, 0.7893], ["H", "2i", 0.1316, 0.3282, 0.6537], ["H", "2i", 0.1171, 0.6403, 0.4663], ["H", "2i", 0.1008, 0.8909, 0.6232], ["H", "2i", 0.1837, 0.4411, 0.4447], ["H", "2i", 0.1694, 0.0258, 0.4256], ["H", "2i", 0.2635, 0.8918, 0.0541], ["H", "2i", 0.2763, 0.097, 0.168], ["H", "2i", 0.2479, 0.4867, 0.9894], ["H", "2i", 0.2871, 0.3505, 0.3048], ["H", "2i", 0.2979, 0.736, 0.2009], ["H", "2i", 0.4164, 0.441, 0.833], ["H", "2i", 0.3857, 0.6412, 0.7571], ["H", "2i", 0.365, 0.0116, 0.8091], ["H", "2i", 0.4351, 0.7173, 0.9759], ["H", "2i", 0.5049, 0.2744, 0.4175], ["N", "2i", 0.0174, 0.5107, 0.2921]], "relaxed_in": "r²SCAN+rVV10", "starting_structure": "a measured one from the Crystallography Open Database"}, "ground_state": {"method": "r²SCAN+rVV10", "program": "our DFT code", "energy_above_hull_meV_per_atom": 135, "magnetic_order": "none"}, "notes_on_the_results": {"notes": ["What a shell has below the lowest energy that is counted, as in the 2s bands of N, O and F, is left out, so its count can be short. That limit may run through a band here, so the marks and centres of H 1s may depend on it.", "The remaining notes are on the crystal's structure and ground state.", "Its volume ends 7% smaller than in the measured structure from which it began. The calculation leaves out thermal and zero-point expansion."]}, "run_times": {"this_property": ["Our DFT code, r²SCAN+rVV10 single point with density of states (66 atoms, 48 k-points, 360-point k-mesh for the density of states): 2.2 min on 16 vCPUs (AMD EPYC)."]}}